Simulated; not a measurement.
{"formula": "Y2RuIrIn", "space_group": "Imm2", "property": "electric field gradients and quadrupole couplings", "method": {"name": "r²SCAN", "program": "dft", "known_error": "These runs use's own PAW data, which differ from the ground state's."}, "notes": ["The gradients are for atoms at rest. Vzz is the tensor's principal value of largest size. A coupling is the size of eQVzz/h, for the isotope's tabulated quadrupole moment Q (Stone, IAEA, INDC(NDS)-0833, 2021).", "Spin–orbit coupling is left out, which can move the gradients at and beside Ir and In. In our tests it moved some heavy elements' by next to nothing, and Bi's in Bi₂Se₃ by over half."], "caution": "Some of these results are doubtful; see the notes after them.", "structure": {"cell": {"a": 4.382, "b": 8.371, "c": 5.868}, "sites": [["Y", "4d", 0, 0.291, 0], ["Ru", "2a", 0, 0, 0.2928], ["Ir", "2a", 0, 0, 0.711], ["In", "2b", 0, 0.5, 0.506]], "relaxed_in": "r²SCAN", "starting_structure": "a calculated one from the Open Quantum Materials Database"}, "values": {"sites": {"Y": {"Vzz_1e21_V_per_m2": -6.34, "asymmetry": 0.4}, "Ru": {"Vzz_1e21_V_per_m2": -5.56, "asymmetry": 0.12, "isotope": "101Ru", "quadrupole_coupling_size_MHz": 61.8, "highest_NQR_line_MHz": 18.5}, "Ir": {"Vzz_1e21_V_per_m2": -14.4, "asymmetry": 0.44, "Vzz_axis": "along c (towards a neighbouring Ru)", "isotope": "191Ir", "quadrupole_coupling_size_MHz": 284, "highest_NQR_line_MHz": 147}, "In": {"Vzz_1e21_V_per_m2": 21.5, "asymmetry": 0.64, "isotope": "115In", "quadrupole_coupling_size_MHz": 401, "highest_NQR_line_MHz": 64.7}}}, "ground_state": {"method": "r²SCAN", "program": "dft", "energy_above_hull_meV_per_atom": 9, "magnetic_order": "none"}, "notes_on_the_results": {"notes": ["By Löwdin's projections in the DFT code, Ir's d orbitals hold 8.09 electrons, and dxy + dx²−y² − (dxz + dyz)/2 − dz² is +0.21, with z along the axis of Vzz. These counts move charge from anions to cations, so they compare only between sites with like neighbours, and to about 0.03 electron. A positive imbalance makes Vzz more positive, but uneven p orbitals, which aren't counted, often outweigh it.", "The gradient at Ir is less sure than the known error says.", "At Y, Ru and In, a coarser mesh of k-points may change the gradient by up to a quarter, or by 0.04 × 10²¹ V/m² where it is small."]}, "run_times": {"this_property": ["r²SCAN single point with electric field gradients (5 atoms, 4,000 k-points): 1.9 min on 4 vCPUs (Intel Xeon).", "r²SCAN single point with electric field gradients on a coarser k-mesh as a check (5 atoms, 1,728 k-points): 60 s on 4 vCPUs (Intel Xeon).", "r²SCAN single point (5 atoms, 864 k-points): 39 s on 4 vCPUs (AMD EPYC).", "Together these used 14 vCPU-minutes."]}}